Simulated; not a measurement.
{"formula": "MnS2O6F2", "space_group": "P-3", "property": "lattice thermal conductivity", "of": {"temperature_K": 300}, "method": {"name": "the phonons' Boltzmann equation with three-phonon, four-phonon and isotope scattering but none by spins, and wave-like tunnelling between branches, on forces from r²SCAN+U+rVV10", "program": "The DFT code, phono3py 4.13 and FourPhonon 1.3, with our own scripts for the force constants", "known_error": "In our tests near 300 K, some in PBEsol, crystals that were too anharmonic for this method or had imaginary modes came out at 0.3 to 4 times the measured value."}, "notes": ["The crystal is taken as perfectly ordered, and any mixing of its elements on one kind of site, as in a solid solution, would usually lower the conductivity, and greatly if their masses differ widely.", "Wavevectors q are in the reciprocal axes of the conventional cell.", "The remaining notes are on the crystal's structure and ground state.", "In our tests on oxides of divalent Mn or Ni, the gap in r²SCAN with a U was mostly too narrow, by up to 1.8 eV.", "r²SCAN+U+rVV10 can choose the wrong magnetic order, or give one to a crystal that really has none."], "caution": "Some of these results are doubtful; see the notes after them.", "values": {"conductivity_W_per_m_K": null}, "structure": {"cell": {"a": 5.104, "c": 6.683}, "sites": [["Mn", "1a", 0, 0, 0], ["S", "2d", "1/3", "2/3", 0.2391], ["O", "6g", 0.0769, 0.3755, 0.188], ["F", "2d", "1/3", "2/3", 0.4723]], "relaxed_in": "r²SCAN+U+rVV10 (U = 1.7 eV on Mn)", "starting_structure": "a guess, made by putting other elements into another crystal's structure, and relaxing or resizing it with learned potentials"}, "ground_state": {"method": "r²SCAN+U+rVV10", "program": "dft", "energy_above_hull_meV_per_atom": 0, "magnetic_order": "antiferromagnetic"}, "notes_on_the_results": {"notes": ["The conductivity isn't settled, since the calculation gives its phonons a mean width of 9.9% of their frequencies, which is too wide for the method, whose limit is 8%. That width may be the method's error, since the crystal has stiff bonds, with phonons up to 1343 cm⁻¹, and where such bonds swing, as in a molecular ion, this method can overstate four-phonon scattering. Without four-phonon scattering, whose calculated rates are unsure once they are so high, the mean width would be 3.2%. The fitted force constants give no imaginary phonon.", "Much of the heat would pass by tunnelling between modes, which this method overestimates in a crystal of weakly bound layers, chains or molecules. The solution itself came to 1.02 W/(m K), as a mean over directions. That and the figures below may be far off, and count as no values. In our tests, crystals that were too anharmonic mostly came out at 0.4 to 0.9 times their measured conductivities, but CuI at 4 times. The force constants were fitted to the forces in 64 randomly displaced supercells, with Born charges found by perturbation theory with PBEsol+U, on the crystal as relaxed in that, with a U of 3.9 eV on Mn.", "By direction, the solution came to 1.24 W/(m K) in the plane of a and b, and 0.58 along c. The lowest isn't settled, since much of it is tunnelling between modes, which this method overestimates across weakly bound layers or chains.", "The forces are those of the antiferromagnetic state that was calculated, at 0 K. Its spins then have less symmetry than the crystal, so the fit averages the force constants over their domains, and misses the harmonic forces by 0.8%. Heat that the spins carry is left out, and so is their scattering of phonons. That scattering would lower the lattice's part, above all where the spins are disordered. In our test at 300 K, MnF₂, MnO and MnTe, and NiO and Fe₂O₃ with a U, came out at 0.7 to 1.4 times their measured conductivities, but Cr₂O₃ at 3.4 times.", "The heat capacity is 2.00 MJ/(m³ K). In displacements as large as classical thermal motion's, the cubic forces are 13% of the harmonic ones. The strongest bonds set that figure, which says little of a loosely held atom. Over all the modes, most of which carry little heat, the phonons' widths are on average 9.9% of their frequencies, and would be 3.2% without four-phonon scattering. Four-phonon collisions make 42% of the scattering of those that carry the heat.", "Half of the heat is carried by phonons below 44 cm⁻¹, and nine tenths below 214, in a spectrum that reaches 1343 and whose widest gap runs from 855 to 1085. Half is carried by free paths of over 5.2 nm, in modes that hold 1.3% of the heat capacity. Half is carried by phonons that are faster than 2.2 km/s, and half by those that live longer than 2.3 ps. These medians follow whichever modes still carry the heat, so more scattering can raise them.", "By frequency, in steps of 50 cm⁻¹ from zero, the shares of the heat are 57, 25, 3, 4, 5 and 3%, with 3% above 300. By branch, counted from the lowest at each wavevector, the first 6 carry 21, 35, 26, 1, 1 and 0%, and the other 27 together 17%.", "These are the 8 modes with the largest shares of the heat on this mesh of 847 wavevectors, each with its number of equivalent wavevectors, its frequency, speed and lifetime, and their joint share: branch 3 at q = (1/11, 0, 0), ×6, 27 cm⁻¹, 4.0 km/s, 8.1 ps, 6.4%; branch 2 at q = (1/11, 0, 0), ×6, 18 cm⁻¹, 2.7 km/s, 14 ps, 4.9%; branch 1 at q = (1/11, 0, 0), ×6, 15 cm⁻¹, 2.4 km/s, 12 ps, 3.1%; branch 2 at q = (0, 1/11, 1/7), ×6, 19 cm⁻¹, 1.9 km/s, 16 ps, 2.6%; branch 1 at q = (1/11, 0, 1/7), ×6, 17 cm⁻¹, 2.2 km/s, 11 ps, 2.4%; branch 3 at q = (0, 1/11, 1/7), ×6, 37 cm⁻¹, 3.4 km/s, 4.0 ps, 2.0%; branch 3 at q = (0, 0, 1/7), ×2, 21 cm⁻¹, 2.8 km/s, 12 ps, 1.8%; branch 3 at q = (1/11, 0, 1/7), ×6, 32 cm⁻¹, 3.0 km/s, 4.2 ps, 1.7%. The modes nearest Γ also stand for the longer waves that the mesh misses, so their shares, and those of the lowest frequencies, depend on the mesh. The four-phonon rates are sampled at random, so the lifetime and share of a mode that is scattered mostly that way can be far off.", "It would be 71% higher without four-phonon scattering, the same with one isotope of each element, and 1% lower by relaxation times, which treat every collision as resisting the flow. Tunnelling between modes gives 31% of it, or 0.32 W/(m K), which is left out of the shares of the heat above. Our own correction for the longest sound waves, which phono3py's mesh samples poorly, gives 9% of the conductivity. In grains of 100 nm, whose walls scatter every phonon, it is 0.94 W/(m K), or 92% as much. That includes 0.32 W/(m K) of tunnelling, which was calculated again with the walls' scattering added to the modes' widths. Of the heat in those grains, tunnelling aside, half is carried below 47 cm⁻¹ and nine tenths below 227, and the lowest three branches carry 79%. Tunnelling isn't calculated again for the mean values without four-phonon scattering and with one isotope of each element, but is held at 0.32 W/(m K).", "By the fitted force constants, the lowest optical mode at Γ is 91 cm⁻¹, with 61% of its kinetic energy on O, 22% on F and 17% on S; and the lowest mode of the waves that double the cell, at A, is 37 cm⁻¹, moving the atoms mostly perpendicular to c, with 46% of its kinetic energy on O, 26% on S and 21% on Mn. Under 40 cm⁻¹ the fit can be off by tens of cm⁻¹, and can hide a weak instability. A mode can be low because its atoms are heavy, so these shares needn't show which atom is held most loosely.", "At 300 K its phonons are strongly damped. Heat then also shifts their frequencies, which is left out, and can change the value by a third or more. The widths and the four-phonon share may be too high, and the conductivity too low, since the crystal has stiff bonds, with phonons up to 1343 cm⁻¹, and where such bonds swing, as in a molecular ion, this method can overstate four-phonon scattering.", "A separate calculation of its harmonic spectrum, by frozen waves, found no imaginary mode at its own wavevectors."]}, "run_times": {"this_property": ["Drawing of randomly displaced supercells: 3 s on 4 vCPUs (AMD EPYC).", "r²SCAN+U+rVV10 single point, 68 runs (spin-polarised): from 12 s (66 atoms, 4 k-points) to 50 s (110 atoms, 8 k-points) on 16 vCPUs (AMD EPYC), summing to 27 min.", "PBEsol+U single point (22 atoms, 45 k-points, spin-polarised): 9 s on 16 vCPUs (AMD EPYC).", "PBEsol+U relaxation, 3 runs (22 atoms, spin-polarised): from 10 s (36 k-points, 2 steps) to 28 s (45 k-points, 14 steps) on 16 vCPUs (AMD EPYC), summing to 58 s.", "PBEsol+U single point with band energies, 2 runs (22 atoms, 96 k-points, spin-polarised): 19 s (bands at 33 k-points) and 35 s (bands at 116 k-points) on 16 vCPUs (AMD EPYC).", "PBEsol+U DFPT permittivity and Born charges with their ground state (22 atoms, 36 k-points, further k-points of its own for the field's response, spin-polarised): 35 s on 16 vCPUs (AMD EPYC).", "phono3py and FourPhonon, phonon Boltzmann transport with three-phonon scattering and randomly sampled four-phonon processes, after a fit of force constants to given forces (11 atoms, 847 three-phonon q-points): 5.0 min on 16 vCPUs (AMD EPYC).", "Together these used 9.2 vCPU-hours."]}}